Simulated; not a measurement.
{"formula": "V2O(PO4)", "space_group": "I4_1/amd", "property": "plasma frequency and Fermi velocity", "method": {"name": "r²SCAN+U (U = 1 eV on V)", "program": "The DFT code and BoltzTraP2 26.3.1", "known_error": "In our tests on 28 metals, its plasma frequencies missed the measured ones by 13% in the median and were mostly too high, most of all in the magnets Fe and FeSn, at 1.7 and 2.6 times the measured."}, "notes": ["BoltzTraP2 interpolated the bands from 1881 irreducible k-points. The sums over the Fermi surface are at 300 K, without spin–orbit coupling. The plasma frequency is Drude's, unscreened. All electrons are taken to have one mean free path λ, which isn't calculated. Correlations that make electrons heavier are left out.", "These figures depend on the U, and this method can leave a real Mott insulator metallic.", "These are the figures of the magnetic order that is given, and can change much with that order.", "The remaining notes are on the crystal's structure and ground state.", "r²SCAN+U can choose the wrong magnetic order, or give one to a crystal that really has none."], "caution": "Some of these results are doubtful; see the notes after them.", "structure": {"origin_choice": 2, "cell": {"a": 5.402, "c": 12.373}, "sites": [["V", "8c", 0, 0, 0], ["P", "4b", 0, 0.25, 0.375], ["O", "4a", 0, 0.75, 0.125], ["O", "16h", 0, 0.0118, 0.3076]], "relaxed_in": "r²SCAN+U (U = 1 eV on V)", "starting_structure": "a calculated one from the Materials Project"}, "values": {"plasma_frequency_eV": 0.53, "rms_fermi_velocity_1e5_m_per_s": 1.82, "resistivity_times_mean_free_path_1e-16_ohm_m2": 344, "lowest_plasma_frequency_eV": 0.35, "highest_plasma_frequency_eV": 0.6, "resistivity_times_mean_free_path_along_best_axis_1e-16_ohm_m2": 291, "resistivity_times_mean_free_path_along_worst_axis_1e-16_ohm_m2": 542, "spin_polarisation_of_current_percent": 100}, "ground_state": {"method": "r²SCAN+U", "program": "dft", "energy_above_hull_meV_per_atom": 0, "magnetic_order": "ferromagnetic"}, "notes_on_the_results": {"notes": ["The plasma frequency is 0.60 eV in the ab plane and 0.35 along c, with a root mean square of 0.53.", "The resistivity times λ is 291 × 10⁻¹⁶ Ω m² in the ab plane and 542 along c, with a harmonic mean of 344.", "The mean plasma frequency is 0.53 eV for the majority spin and 0.00 eV for the minority spin, which add in squares. In these sums the two spins have 0.04 and 0.00 states per eV and atom. With one relaxation time, the current's spin polarisation is 100%, in favour of the majority spin.", "These figures aren't quite converged: between the two densest k-meshes that were used, the lowest, the middle and the highest plasma frequency differ by 0.02, 0.03 and 0.03 eV, and their root mean square by 6%.", "A check of the slopes at some points suggests that the interpolation makes the plasma frequency about 3% too low.", "In this method it has few carriers, whose number rests on a slight overlap of the bands, so these figures are only rough.", "The remaining notes are on the crystal's structure and ground state.", "The crystal comes out as a metal with its U, which suits insulators: a U favours moments, and an order of charges or orbitals that would open a gap can be missed."]}, "run_times": {"this_property": ["r²SCAN+U single point with band energies, 11 runs (16 atoms, 512 k-points, spin-polarised): from 27 s (bands at 114 k-points) to 95 s (bands at 627 k-points) on 16 vCPUs, summing to 11 min.", "BoltzTraP2, band interpolation and Boltzmann transport, 5 runs (16 atoms, 4 bands): from 2 s (46 irreducible k-points) to 23 s (1,881 irreducible k-points) on 4 vCPUs (Intel Xeon), summing to 36 s.", "Together these used 3.0 vCPU-hours."]}}